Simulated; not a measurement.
{"formula": "C22H20Ag2F6N4O6S2", "space_group": "P-1", "property": "refractive index and optical absorption", "method": {"name": "r²SCAN+rVV10 by independent particles, moved to HSE06's gap, without excitons, local fields, phonons or spin–orbit coupling", "program": "dft", "known_error": "In our tests on 54 crystals with direct gaps over 1.2 eV, it missed the refractive index measured below the gap by 3% on average, while Abbe numbers were about a quarter too high, and absorption near the edge was often only half the measured."}, "notes": ["Local fields would lower the index and the absorption most for light polarised perpendicular to its layers. In our tests on four layered semiconductors, that index less the one within the layers was 0.2 to 0.6 too high, so a large birefringence may be half the real one, and a small one many times too small or of the wrong sign.", "Coordinates of k are in the reciprocal axes of the conventional cell.", "The remaining notes are on the crystal's structure and ground state.", "r²SCAN+rVV10 puts Cu's and Ag's filled d levels too high, so such a compound's gap is typically 0.6 to 1.1 eV too narrow, and can close."], "caution": "Some of these results are doubtful; see the notes after them.", "structure": {"cell": {"a": 7.692, "b": 8.94, "c": 10.012, "alpha": 76.92, "beta": 84.91, "gamma": 69.18}, "sites": [["Ag", "2i", 0.1168, 0.1476, 0.3836], ["C", "2i", 0.1497, 0.3203, 0.9664], ["C", "2i", 0.1974, 0.5479, 0.8039], ["C", "2i", 0.2154, 0.181, 0.0679], ["C", "2i", 0.2299, 0.5679, 0.3554], ["C", "2i", 0.2691, 0.4053, 0.9078], ["C", "2i", 0.3985, 0.1253, 0.1136], ["C", "2i", 0.4543, 0.3485, 0.95], ["C", "2i", 0.4576, 0.8903, 0.6124], ["C", "2i", 0.4645, 0.9758, 0.2261], ["C", "2i", 0.4826, 0.7911, 0.9477], ["C", "2i", 0.4839, 0.8594, 0.4688], ["O", "2i", 0.0804, 0.8642, 0.4021], ["O", "2i", 0.1131, 0.2523, 0.691], ["O", "2i", 0.1255, 0.8313, 0.1637], ["N", "2i", 0.1295, 0.665, 0.722], ["N", "2i", 0.4277, 0.0154, 0.3654], ["H", "2i", 0.009, 0.3615, 0.9298], ["H", "2i", 0.126, 0.1108, 0.1092], ["H", "2i", 0.3103, 0.9585, 0.6309], ["H", "2i", 0.3378, 0.8375, 0.9175], ["H", "2i", 0.3701, 0.2106, 0.5493], ["H", "2i", 0.3864, 0.0888, 0.7851], ["H", "2i", 0.3898, 0.8939, 0.2213], ["H", "2i", 0.3981, 0.7898, 0.4558], ["H", "2i", 0.4525, 0.5883, 0.0978], ["H", "2i", 0.5028, 0.2263, 0.3142], ["S", "2i", 0.0612, 0.7765, 0.2998], ["F", "2i", 0.1882, 0.4979, 0.4797], ["F", "2i", 0.2267, 0.4753, 0.2668], ["F", "2i", 0.4049, 0.5665, 0.357]], "relaxed_in": "r²SCAN+rVV10", "starting_structure": "a measured one from the Crystallography Open Database"}, "values": {"refractive_index_at_long_wavelengths": 1.72, "electronic_permittivity": 2.96, "refractive_index_at_589_nm": 1.75, "refractive_index_at_589_nm_by_polarisation": {"at 36° from c": 1.59, "at 12° from a": 1.74, "at 54° from c": 1.92}, "birefringence_at_long_wavelengths": 0.291, "birefringence_at_589_nm": 0.333, "abbe_number": 28, "onset_of_direct_absorption_at_1_per_μm_eV": 4.14, "onset_above_band_gap_eV": 0.0, "onset_of_direct_absorption_at_10_per_μm_eV": 4.94, "direct_absorption_at_589_nm_per_μm": 0, "efficiency_of_an_ideal_solar_cell_0.5_μm_thick_by_direct_absorption_percent": 0.0}, "ground_state": {"method": "r²SCAN+rVV10", "program": "dft", "energy_above_hull_meV_per_atom": 322, "magnetic_order": "none"}, "notes_on_the_results": {"notes": ["Every transition is moved up by 1.09 eV, which makes the least direct gap 4.14 eV, as in HSE06. That is also its band gap.", "The transition across r²SCAN+rVV10's least direct gap, at a point near k = (−0.16, 0.09, 0.03), is weak: its Kane energy 2|p|²/m is 0.02 eV, as a mean over polarisations. The first transition at that point whose mean Kane energy is 1 eV or more lies 0.98 eV higher.", "Some polarisation reaches 1 per μm at 4.14 eV, but from 4.53 to 4.75 eV none does, and only at 4.94 eV do they all. The first polarisation lies at 55° from a and the last at 37° from b, 81° apart. In between, the strongest absorption falls back to 0.00 per μm, at 4.68 eV.", "Up to 11 eV, the mean ε₂, smoothed by 0.1 eV, has peaks of 3.2 at 5.2 eV, 3.1 at 5.5 eV and 1.8 at 6.1 eV.", "A weaker band lies below the main absorption, and the onset at 1 per μm may be either's.", "The onsets share the error of HSE06's gap. In our tests on crystals other than halides to which it gave 4 to 6 eV, HSE06 missed 14 measured band gaps by 0.4 eV on average, nearly always too narrow, and 28 edges of absorption by as much, either way.", "The remaining notes are on the crystal's structure and ground state.", "Its volume ends 5% smaller than in the measured structure from which it began. The calculation leaves out thermal and zero-point expansion."]}, "run_times": {"this_property": ["HSE06 single point with band energies (62 atoms, 12 k-points, bands at 8 k-points): 32 s on 32 vCPUs (AMD EPYC).", "r²SCAN+rVV10 single point with independent-particle optics (62 atoms, 36 k-points, 279 bands, k·p interpolation between the k-points): 62 s on 16 vCPUs (AMD EPYC).", "r²SCAN+rVV10 single point with independent-particle optics (62 atoms, 36 k-points, 1 k-point for the optics, 87 empty bands): 46 s on 16 vCPUs (AMD EPYC).", "Together these used 46 vCPU-minutes."]}}